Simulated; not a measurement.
{"formula": "NbNi15Sn4", "space_group": "P4/mmm", "property": "optical response and colour of a metal", "method": {"name": "r²SCAN", "program": "dft", "known_error": "In our tests on 21 metals, its reflectance near 633 nm missed the measured one by 4 percentage points in the median, but by 19 to 28 in copper, TiN and AuAl₂, and in an earlier test by 38 in VN."}, "notes": ["The spectrum is that of independent particles, without local fields or spin–orbit coupling. The free electrons' damping isn't calculated, but taken as 0.1 eV. The transitions between bands are smeared by 0.1 eV, and their lifetimes, which would smooth peaks and dips, are left out.", "A reflectance is a flat surface's at normal incidence, and the colour is that of its mirror reflection in daylight. They and ε are means over polarisations. The film is free-standing and has that mean ε, and the sunlight is AM1.5G. The sphere is far smaller than the wavelength, and a value for a range is a mean over photon energy.", "The lowest plasmon is taken as the first energy at which ε₁ rises through zero with an ε₂ under 2, or under 5 if that zero is sharp. The strongest peak of energy loss can lie far higher. Over 8 eV ε₁ often grazes zero, so the plasmon can be many eV wide, and another zero could have counted. Its energy hasn't been tested against measurement."], "values": {"unscreened_plasma_energy_of_free_electrons_eV": 1.88, "least_unscreened_plasma_energy_over_polarisations_eV": 1.36, "polarisation_of_plasmon_and_onset": "across c", "lowest_plasmon_eV": 16.42, "interband_onset_eV": null, "reflectance_percent": {"450 nm": 53, "550 nm": 60, "633 nm": 65, "650 nm": 66}, "permittivity_at_633_nm": {"ε1": -10, "ε2": 23}, "interband_ε2": {"0.5 eV": 42, "0.75 eV": 71, "1 eV": 80, "1.25 eV": 61, "1.5 eV": 45, "2 eV": 23, "3 eV": 13, "5 eV": 8.2}, "plasmonic_quality_−ε1/ε2_at_633_nm": 0.42, "colour_CIELAB": {"L*": 82, "a*": 2, "b*": 7, "C*": 7}, "sunlight_absorbed_by_an_opaque_piece_percent": 36, "daylight_through_a_10_nm_film_percent": 23, "width_of_hyperbolic_range_eV": 0.0, "absorption_of_a_small_sphere_in_water_um2_per_um3": {"400 to 700 nm": 16, "700 to 1350 nm": 2.9}, "mean_interband_ε2_from_800_to_2500_nm": 63}, "structure": {"cell": {"a": 3.682, "c": 18.344}, "sites": [["Nb", "1a", 0, 0, 0], ["Ni", "1c", 0.5, 0.5, 0], ["Ni", "2e", 0, 0.5, 0.5], ["Ni", "2h", 0.5, 0.5, 0.197], ["Ni", "2h", 0.5, 0.5, 0.3987], ["Ni", "4i", 0, 0.5, 0.0956], ["Ni", "4i", 0, 0.5, 0.2985], ["Sn", "2g", 0, 0, 0.1993], ["Sn", "2g", 0, 0, 0.3999]], "relaxed_in": "r²SCAN", "starting_structure": "a calculated one from the Alexandria database"}, "ground_state": {"method": "r²SCAN", "program": "dft", "energy_above_hull_meV_per_atom": 0, "magnetic_order": "none"}, "notes_on_the_results": {"notes": ["The free electrons' plasma energy is 1.88 eV (2.1 across c and 1.4 along c). The plasmon is given for light polarised across c, where the crystal conducts best. That polarisation's ε₁ first rises through zero at 0.22 eV, but with an ε₂ of 57 that is too damped to count as a plasmon. The lowest zero that is sharp, or has little loss, is the plasmon at 16.42 eV.", "Up to 8 eV, the mean ε₂ of the transitions between bands has a local peak of 80 at 0.9 eV. For light polarised across c, the ε₂ of the transitions between bands is already over 1 at 0.3 eV, the lowest energy that is looked at, so no onset is given. A clear window, in which it stays under 1 just above the plasmon, is looked for only where the plasmon lies under 5 eV.", "At 633 nm, depending on the polarisation, it reflects 67% across c and 63% along c, a contrast of 4 points.", "The absorption of a small sphere of it in water has no strong, clear peak between 0.5 and 5 eV, but rises to 58 μm² per μm³ by 5 eV. The sphere's plasmon needs ε₁ near −3.5 and a small ε₂.", "From 4.50 eV to 4.71 eV, ε₁ is negative for one polarisation and positive for another, and that is the widest of several such stretches. But to count as hyperbolic it has to be larger in size than ε₂ in both, and no such range is 0.05 eV wide. Within that stretch it comes nearest at 4.57 eV, where ε is −0.35 + 8.4i across c and 0.37 + 9.0i along c."]}, "run_times": {"this_property": ["r²SCAN single point with independent-particle optics (20 atoms, 288 k-points, 333 bands, k·p interpolation between the k-points): 7.3 min on 4 vCPUs (Intel Xeon)."]}}